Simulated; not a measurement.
{"formula": "LiEuSb", "space_group": "Pnma", "property": "surface energy and work function", "of": {"face": "(0 0 1)", "termination": "Eu, with Sb at 0.99 Å beneath it as cut"}, "method": {"name": "r²SCAN+rVV10 on a slab", "program": "dft", "known_error": "In our r²SCAN tests on four faces of Fe and Ni, work functions were 0.25 to 1.0 eV too low, and Fe's mean surface energy matched measurement; other magnets' are untested."}, "notes": ["The slab was started in the crystal's magnetic order, and no other was tried at the face.", "The surface stress is rough: in our test on one face of a metal, it went from 0.8 to 1.9 N/m with the mesh and the thickness.", "The moments are sizes, for each element's outermost atoms, however deep those lie. Each is within a sphere whose radius is about 0.4 of its atom's shortest bond, so a change in that bond at the face changes the value by that alone.", "The cut breaks 16.2 Eu–Sb (3.36 to 3.63 Å), 16.2 Li–Eu (3.23 to 3.28 Å) and 5.4 Li–Sb (2.87 Å) bonds per nm², for the two new faces together.", "The slab is bare and stoichiometric. A learned potential (PET-OMat) chose its cut and starting positions, from which r²SCAN+rVV10 relaxed it. A reconstruction may have been missed, and no other thickness was tried.", "The values leave out spin–orbit coupling.", "The remaining notes are on the crystal's structure and ground state.", "r²SCAN can make the volume of a compound of divalent Eu 5% too small."], "caution": "Some of these results are doubtful; see the notes after them.", "values": {"surface_energy_J_per_m2": 0.9, "work_function_eV": 2.21, "tensile_surface_stress_averaged_over_directions_N_per_m": 0.2, "outer_atoms_move_out_from_slab_middle_A": {"Eu": -0.14}, "moment_within_spheres_of_topmost_atoms_μB": {"Eu": 6.93}, "their_moment_within_spheres_in_the_crystal_μB": {"Eu": 6.89}}, "structure": {"cell": {"a": 7.79, "b": 4.749, "c": 8.296}, "sites": [["Li", "4c", 0.164, 0.25, 0.0772], ["Eu", "4c", 0.0034, 0.25, 0.7118], ["Sb", "4c", 0.2737, 0.25, 0.4078]], "relaxed_in": "r²SCAN+rVV10", "starting_structure": "a calculated one from the Materials Project", "slab": {"atoms": 24, "thickness_A": 16.6, "surface_cell": {"a": 4.75, "b": 7.79, "gamma": 90.0}}}, "ground_state": {"method": "r²SCAN+rVV10", "program": "dft", "energy_above_hull_meV_per_atom": 0, "magnetic_order": "ferromagnetic"}, "notes_on_the_results": {"notes": ["Those differ slightly, which adds to the error of any difference between the runs, and can by itself fail a check.", "The remaining notes are on the crystal's structure and ground state.", "r²SCAN puts europium's filled 4f states too high, which often closes a gap, and then makes its magnetic order unreliable. In that functional the crystal's electrons nearly fill whole bands, so the real one may well be a semiconductor.", "Spin–orbit coupling takes the ground state's density of states at the Fermi level from 0.15 to 0.70 per eV per atom. So large a change may come from a sharp peak, and is then unreliable.", "r²SCAN+rVV10 can choose the wrong magnetic order in a metal."]}, "run_times": {"this_property": ["The learned potential PET-OMat, first guess at the structure, which DFT may not use (12 atoms): 9 s on 4 vCPUs (AMD EPYC).", "The learned potential PET-OMat, screening and relaxations of candidate slabs, 4 runs (at most 96 atoms): from 27 s (1 face) to 3.4 min (13 faces) on 16 vCPUs, summing to 5.3 min.", "r²SCAN+rVV10 relaxation in a fixed cell, 5 runs (spin-polarised, cell with vacuum): from 73 s (24 atoms, 40 k-points, 4 steps) to 3.8 min (48 atoms, 20 k-points, 5 steps) on 16 vCPUs (AMD EPYC), summing to 10 min.", "r²SCAN+rVV10 single point, 8 runs (spin-polarised): from 36 s (12 atoms, 756 k-points) to 4.9 min (48 atoms, 42 k-points, cell with vacuum) on 16 vCPUs (AMD EPYC), summing to 12 min.", "r²SCAN+rVV10 single point (24 atoms, 84 k-points, spin-polarised, cell with vacuum): 7.7 min on 16 vCPUs (AMD EPYC).", "Together these used 9.6 vCPU-hours.", "These runs were for 5 cuts of its faces together."]}}